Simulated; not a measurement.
{"series": "Interstitial H, in a stack of amorphous Al₂O₃ between TiN(001) electrodes, by its depth", "what_changes": "its depth", "about": "These values are gathered from the members' own records, and the series may have further members that aren't given here. A pair of members is compared in the methods that have both. The methods disagree on it if two put it in opposite orders, each by more than any stated margin, and it's otherwise too close to tell if one is within that margin. Signs are counted likewise. A percentage is null where the mean size is within the margin. Agreement between methods doesn't show that they're right.", "quantities": [{"quantity": "the formation energy at the electrode's Fermi level, with atoms from their elements, in eV", "methods_and_checks": ["Plane-wave PAW DFT, with waves that fade out about a cutoff of 510 eV and end at 561, a shifted 2×2×1 k-mesh and 0.2 eV of Gaussian smearing, extrapolated to none. The meta-GGA r²SCAN relaxed all the atoms, and so did the screened hybrid HSE06 for a defect that was put over 3.5 Å into the oxide. The other values, with the meta-GGA LAK's and the GGA PBEsol's, are single points on r²SCAN's structures. Each functional's last run had a search for lower electronic states, and a free spin unless a note says otherwise. A hybrid gives the oxide the widest gap of these, and is the least suited to the metal. Against 10 measured barriers for electrons, in stacks with stoichiometric interfaces, HSE06 was 1.34 eV off on average (42% of their size), mostly too low. That failed our check, as it did no better between like cases than predicting no change. Against 8 measured barriers for electrons, in stacks with oxidised interfaces, HSE06 was 0.80 eV off on average (25% of their size), mostly too low. That failed our check, as it did no better between like cases than predicting no change. A defect's shift of the barrier had the measured sign in 9 of 9 cases in HSE06, as a median over sites, though 7 of those medians were under 0.1 eV. No formation energy or size of a shift was checked. The members also differ in their sites' own bonding. The cell is neutral, so any charge on the defect comes from the electrodes, whose Fermi level sets it. Every value is for this cell's 8.6 × 10¹³ defects per cm², with no correction to a lone defect. Inside the oxide that density favours smaller charges, lowers a positive defect's levels and raises a negative one's. No value has vibrations or temperature. In r²SCAN this glass's bands lie about 0.6 eV lower in its middle than near its faces, which a charged defect feels, and which the given edges average out. "], "members": [{"member": "1.1 Å from the electrode's outer plane at interface 1", "note": "The defect's forces on r²SCAN's structure reach 0.6 eV/Å in PBEsol, so a relaxation of its own would lower that energy.", "HSE06": 0.86, "LAK": 1.03, "r²SCAN": 0.95, "PBEsol": 0.7}, {"member": "7.4 Å from the electrode's outer plane at interface 1, in the amorphous Al₂O₃", "note": "Its charge state is −1 in HSE06, LAK and r²SCAN. In HSE06 and r²SCAN the bonding also changed over 5 Å from the defect (N4–Al239 and Al174–O274), which is particular to this model, and the bands' shifts include that dipole. In HSE06 the spins of far atoms differ from the clean stack's, which adds noise to that energy. So the bands' shifts may include about that much of the stack's own rearrangement.", "HSE06": -0.25, "LAK": -0.46, "r²SCAN": -0.35}, {"member": "3.6 Å inside the electrode from interface 2", "note": "The defect's forces on r²SCAN's structure reach 0.6 eV/Å in PBEsol, so a relaxation of its own would lower that energy.", "HSE06": 2.35, "LAK": 2.53, "r²SCAN": 2.42, "PBEsol": 2.12}], "agreement": {"margin": 0.05, "all methods": {"on_each_member's_sign": {"agree": 3, "disagree": 0}, "on_each_pair's_order": {"agree": 3, "disagree": 0}}, "LAK against HSE06": {"on_each_member's_sign": {"agree": 3, "disagree": 0}, "on_each_pair's_order": {"agree": 3, "disagree": 0}, "mean_difference": 0.0467, "mean_absolute_difference_as_percent_of_the_mean_size": 16.2, "mean_absolute_difference_in_changes_between_members_as_percent_of_their_mean_size": 15.0}, "r²SCAN against HSE06": {"on_each_member's_sign": {"agree": 3, "disagree": 0}, "on_each_pair's_order": {"agree": 3, "disagree": 0}, "mean_difference": 0.02, "mean_absolute_difference_as_percent_of_the_mean_size": 7.5, "mean_absolute_difference_in_changes_between_members_as_percent_of_their_mean_size": 7.3}, "PBEsol against HSE06": {"on_each_member's_sign": {"agree": 2, "disagree": 0}, "on_each_pair's_order": {"agree": 1, "disagree": 0}, "mean_difference": -0.195, "mean_absolute_difference_as_percent_of_the_mean_size": 12.1, "mean_absolute_difference_in_changes_between_members_as_percent_of_their_mean_size": 4.7}}}, {"quantity": "the shift of the electron barrier at the nearer interface, in eV", "methods_and_checks": ["Plane-wave PAW DFT, with waves that fade out about a cutoff of 510 eV and end at 561, a shifted 2×2×1 k-mesh and 0.2 eV of Gaussian smearing, extrapolated to none. The meta-GGA r²SCAN relaxed all the atoms, and so did the screened hybrid HSE06 for a defect that was put over 3.5 Å into the oxide. The other values, with the meta-GGA LAK's and the GGA PBEsol's, are single points on r²SCAN's structures. Each functional's last run had a search for lower electronic states, and a free spin unless a note says otherwise. A hybrid gives the oxide the widest gap of these, and is the least suited to the metal. Against 10 measured barriers for electrons, in stacks with stoichiometric interfaces, HSE06 was 1.34 eV off on average (42% of their size), mostly too low. That failed our check, as it did no better between like cases than predicting no change. Against 8 measured barriers for electrons, in stacks with oxidised interfaces, HSE06 was 0.80 eV off on average (25% of their size), mostly too low. That failed our check, as it did no better between like cases than predicting no change. A defect's shift of the barrier had the measured sign in 9 of 9 cases in HSE06, as a median over sites, though 7 of those medians were under 0.1 eV. No formation energy or size of a shift was checked. The members also differ in their sites' own bonding. The cell is neutral, so any charge on the defect comes from the electrodes, whose Fermi level sets it. Every value is for this cell's 8.6 × 10¹³ defects per cm², with no correction to a lone defect. Inside the oxide that density favours smaller charges, lowers a positive defect's levels and raises a negative one's. No value has vibrations or temperature. In r²SCAN this glass's bands lie about 0.6 eV lower in its middle than near its faces, which a charged defect feels, and which the given edges average out. "], "members": [{"member": "1.1 Å from the electrode's outer plane at interface 1", "note": "The defect's forces on r²SCAN's structure reach 0.6 eV/Å in PBEsol, so a relaxation of its own would lower that energy.", "HSE06": -0.07, "LAK": -0.07, "r²SCAN": -0.07, "PBEsol": -0.07}, {"member": "3.6 Å inside the electrode from interface 2", "note": "The defect's forces on r²SCAN's structure reach 0.6 eV/Å in PBEsol, so a relaxation of its own would lower that energy.", "HSE06": 0.02, "LAK": 0.02, "r²SCAN": 0.02, "PBEsol": 0.02}], "agreement": {"margin": 0.02, "all methods": {"on_each_member's_sign": {"agree": 1, "disagree": 0, "too_close_to_tell": 1}, "on_each_pair's_order": {"agree": 1, "disagree": 0}}, "LAK against HSE06": {"on_each_member's_sign": {"agree": 1, "disagree": 0, "too_close_to_tell": 1}, "on_each_pair's_order": {"agree": 1, "disagree": 0}, "mean_difference": 0.0, "mean_absolute_difference_as_percent_of_the_mean_size": 0.0, "mean_absolute_difference_in_changes_between_members_as_percent_of_their_mean_size": 0.0}, "r²SCAN against HSE06": {"on_each_member's_sign": {"agree": 1, "disagree": 0, "too_close_to_tell": 1}, "on_each_pair's_order": {"agree": 1, "disagree": 0}, "mean_difference": 0.0, "mean_absolute_difference_as_percent_of_the_mean_size": 0.0, "mean_absolute_difference_in_changes_between_members_as_percent_of_their_mean_size": 0.0}, "PBEsol against HSE06": {"on_each_member's_sign": {"agree": 1, "disagree": 0, "too_close_to_tell": 1}, "on_each_pair's_order": {"agree": 1, "disagree": 0}, "mean_difference": 0.0, "mean_absolute_difference_as_percent_of_the_mean_size": 0.0, "mean_absolute_difference_in_changes_between_members_as_percent_of_their_mean_size": 0.0}}}]}